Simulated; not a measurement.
{"formula": "CdGa4As4S", "space_group": "R3m", "property": "Bader charges", "method": {"name": "r²SCAN, with Bader's analysis of the density", "program": "our DFT code", "known_error": "In our tests on over 100 crystals, our DFT code's and VASP's mean charges of an element differed by 0.01 e in the median, and by about 0.3 e at most, in perchlorates, where our DFT code's match a calculation with all the electrons."}, "notes": ["Sites are numbered by element in the order of the structure's list, and are given only where an element's atoms differ by 0.05 e or more.", "A Bader charge is not an oxidation state: in a salt it's usually smaller, and in an alloy it also counts how the atoms share the space.", "Our own script averages the atoms' charges, and gives any maximum of the density on a bond between two like atoms of a non-metal or metalloid to those atoms."], "structure": {"cell": {"a": 4.02, "c": 49.759}, "sites": [["Cd", "3a", 0, 0, 0], ["Ga", "3a", 0, 0, 0.1997], ["Ga", "3a", 0, 0, 0.4016], ["Ga", "3a", 0, 0, 0.5984], ["Ga", "3a", 0, 0, 0.8006], ["As", "3a", 0, 0, 0.0521], ["As", "3a", 0, 0, 0.2492], ["As", "3a", 0, 0, 0.4512], ["As", "3a", 0, 0, 0.8502], ["S", "3a", 0, 0, 0.6448]], "relaxed_in": "r²SCAN", "starting_structure": "a calculated one from the Materials Project"}, "values": {"mean_charges_e": {"Cd": 0.8, "Ga": 0.8, "As": -0.76, "S": -0.95}, "charges_of_unlike_sites_e": {"Ga1": 0.76, "Ga2": 0.77, "Ga3": 0.9, "Ga4": 0.76}, "mean_basin_volumes_Å3": {"Cd": 21.4, "Ga": 16.5, "As": 29.2, "S": 27.7}}, "ground_state": {"method": "r²SCAN", "program": "our DFT code", "energy_above_hull_meV_per_atom": 7, "magnetic_order": "none"}, "notes_on_the_results": {"notes": ["The remaining notes are on the crystal's structure and ground state.", "At its size, the gap in r²SCAN is typically 20 to 40% too narrow, by our tests, and can be under half the real one."]}, "run_times": {"this_property": ["Our DFT code, r²SCAN single point with Bader charges (10 atoms, 196 k-points): 11 s on 4 vCPUs (AMD EPYC)."]}}